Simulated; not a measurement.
{"material": "amorphous P₁₁Te₈₉", "family": "selector and phase-change alloys", "design": {"base": "Te", "second": "P", "second_percent": 11, "third": null, "third_percent": 0, "fourth": null, "fourth_percent": 0}, "nominal_atomic_percent": {"P": 11.0, "Te": 89.0}, "method": "One cell of this glass, which learned potentials quenched from the melt and DFT then relaxed. One cell's values scatter about the glass's. The melts were cooled under a load, which was chosen to bring six trial glasses near their measured densities. So fast a quench leaves more disorder than a real glass has, and the composition may really crystallise or unmix. VASP then calculated the cells in r²SCAN+rVV10 at one k-point, without spin. A cell counts as relaxed if no force is over 0.15 eV/Å. A learned potential proposes how the ions follow a strain or a field, and directions in which it slides are pinned. That can leave one cell's modulus a fifth too high. The moduli are Voigt's averages, an upper bound. Neighbours are counted within 0.4 Å of the sum of their covalent radii but not across four-membered rings, and their means are over the atoms. The mean bond length averages each kind of bond's median. The formation energy is from the elements' crystals and molecules, whose runs had their own cutoff and k-meshes, with no correction. The electrons' responses are plain r²SCAN's. The spectrum is of independent electrons on a finer mesh, with the empty bands raised by HSE06's shift. Tauc's line is fitted where α is 100,000 to 400,000 per cm. The index is at 1550 nm, from that spectrum alone. The index leaves out the defects' absorption, below the Tauc gap or under 0.25 eV in r²SCAN. A nearly gapless cell's index can be a fifth from the others'.", "check_against_measurements": {"summary": "Against measurements on chalcogenide films and glasses, this method's mean error, and its root-mean-square error in a change, were: density 3% low and 4% (32 cases, and 1 with no value); Young's modulus 14% low and 20% (32 cases); index 7% high and 11% (18 cases); dielectric constant κ 4% high and 24% (8 cases, and 2 with no value); Tauc gap 22% low and 29% (27 cases). Over amorphous materials of all sorts, they were 1% high and 2% for 50 bond lengths, and 1% high and 13% for 53 coordination numbers. Between like materials the Tauc gap did no better than predicting no change. There were too few cases to judge dielectric constant κ. No formation energy or thermal conductivity was compared.", "properties": {"density": {"bar": "met", "least_change_taken_as_resolved": "10%"}, "Young's modulus": {"bar": "missed, with an error in a change of 20%, against a bar of 13% and 44% for predicting no change", "least_change_taken_as_resolved": "22%"}, "refractive index": {"bar": "missed, with an error in a change of 11%, against a bar of 3.5% and 22% for predicting no change", "least_change_taken_as_resolved": "13%"}, "mean bond length": {"bar": "missed, with an error in a change of 2.7% among films, against a bar of 2% and 22% for predicting no change", "least_change_taken_as_resolved": "4%"}, "mean coordination number": {"bar": "missed, with an error in a change of 13% (15% among films), against a bar of 10% and 69% for predicting no change", "least_change_taken_as_resolved": "17%"}}, "failed": {"Tauc gap, between like materials": "an error in a change of 29%, against a bar of 9% and 24% for predicting no change"}}, "atoms_in_the_cell": {"P": 10, "Te": 88}, "density_g_per_cm3": 5.496, "mean_coordination": 2.245, "mean_bond_length_angstrom": 2.758, "formation_energy_ev_per_atom": 0.144, "refractive_index": 4.896, "tauc_gap_ev": 0.545, "hse06_gap_between_levels_at_gamma_ev": 0.498, "failures": ["It gave no response to a field. Its gap in r²SCAN is under 0.25 eV, which is too narrow for a finite field.", "It gave no elastic constants. The learned potential, which proposes the ions' moves, kept sliding into other minima."], "structure_from_the_learned_potential": {"cubic_cell_side_angstrom": 15.0, "positions_angstrom": {"P": [[6.875, 2.678, 11.361], [6.918, 13.418, 11.072], [6.834, 0.887, 12.682], [4.303, 11.453, 6.575], [4.961, 3.044, 10.26], [5.475, 1.004, 9.489], [5.263, 14.858, 11.447], [2.235, 10.816, 6.045], [7.64, 1.554, 9.617], [8.41, 0.08, 11.18]], "Te": [[1.957, 11.126, 10.755], [14.39, 8.101, 6.417], [4.173, 3.092, 6.296], [7.436, 12.303, 14.366], [13.018, 13.64, 1.878], [12.875, 9.902, 11.817], [1.138, 1.279, 0.164], [10.28, 11.347, 11.541], [1.893, 10.541, 1.627], [7.319, 4.931, 8.334], [13.441, 5.073, 8.241], [3.74, 13.406, 8.102], [8.647, 7.941, 5.188], [12.93, 10.981, 6.887], [7.772, 10.236, 6.309], [12.862, 3.869, 13.239], [12.225, 14.737, 5.916], [9.52, 8.058, 0.902], [12.775, 2.978, 2.452], [11.89, 7.449, 11.032], [14.819, 13.392, 5.011], [4.982, 9.512, 8.035], [9.424, 4.583, 3.913], [7.36, 0.099, 2.563], [6.136, 2.577, 2.601], [6.43, 6.37, 11.718], [12.151, 4.73, 4.571], [6.058, 14.299, 5.083], [2.591, 5.596, 8.851], [4.635, 2.033, 0.262], [7.876, 7.864, 9.859], [1.571, 13.903, 13.51], [4.217, 9.65, 3.613], [9.598, 4.211, 7.009], [6.709, 1.895, 6.015], [10.799, 10.536, 1.139], [2.254, 8.669, 7.376], [13.399, 0.789, 0.085], [5.048, 12.218, 2.932], [0.309, 4.866, 10.228], [1.173, 1.69, 7.604], [3.342, 7.057, 11.267], [6.843, 12.986, 8.596], [7.091, 8.89, 2.208], [3.038, 2.595, 11.85], [10.621, 7.178, 7.112], [4.5, 4.432, 13.814], [1.608, 0.629, 10.103], [1.454, 7.647, 0.227], [0.659, 5.213, 14.128], [9.494, 12.149, 4.972], [13.278, 9.111, 0.183], [11.748, 10.741, 4.225], [14.996, 11.718, 14.765], [10.117, 4.23, 1.136], [11.283, 6.139, 13.438], [9.884, 13.524, 13.888], [10.919, 0.079, 3.138], [11.011, 9.642, 8.339], [12.226, 2.016, 9.929], [8.098, 9.72, 11.997], [5.355, 5.65, 6.403], [0.495, 5.492, 5.828], [8.589, 4.362, 12.118], [2.839, 6.523, 4.434], [8.251, 11.89, 2.078], [4.061, 7.725, 14.251], [0.677, 3.953, 1.855], [9.605, 0.803, 0.549], [13.152, 13.292, 12.075], [4.251, 10.742, 14.103], [10.871, 1.943, 12.426], [4.155, 13.633, 14.477], [3.409, 4.808, 2.312], [0.667, 1.987, 4.141], [3.196, 0.898, 4.097], [6.466, 6.137, 2.633], [0.862, 8.598, 11.251], [7.601, 5.362, 0.236], [4.638, 10.673, 11.315], [13.503, 2.276, 7.103], [0.972, 12.587, 7.477], [9.766, 0.686, 7.101], [0.202, 9.477, 3.898], [13.71, 7.6, 2.474], [12.793, 14.258, 9.557], [9.838, 13.482, 8.821], [2.331, 13.287, 3.392]]}}, "structure_relaxed_by_dft": {"cubic_cell_side_angstrom": 15.163, "positions_angstrom": {"P": [[7.076, 2.709, 11.444], [6.796, 13.604, 11.141], [6.815, 0.937, 12.758], [4.416, 11.508, 6.493], [5.16, 3.178, 10.34], [5.555, 1.111, 9.531], [5.225, 15.155, 11.436], [2.318, 10.849, 6.038], [7.766, 1.496, 9.715], [8.365, 0.024, 11.323]], "Te": [[1.383, 11.083, 11.199], [14.462, 8.355, 6.679], [3.789, 3.732, 7.208], [7.445, 12.751, 14.482], [13.58, 13.689, 1.455], [12.952, 9.842, 12.094], [1.157, 1.644, 0.194], [10.636, 11.531, 11.731], [2.371, 10.201, 2.03], [7.458, 5.187, 8.665], [13.627, 5.086, 8.309], [3.96, 13.489, 8.034], [8.752, 8.055, 4.977], [12.904, 11.055, 7.161], [7.941, 10.435, 5.884], [13.025, 3.765, 13.316], [12.364, 14.975, 5.765], [9.836, 8.025, 0.911], [12.794, 2.799, 2.579], [11.907, 7.402, 11.392], [0.07, 13.475, 4.353], [5.058, 9.62, 8.002], [9.497, 4.649, 4.167], [7.702, 14.91, 2.694], [6.989, 2.455, 3.342], [6.832, 6.494, 11.956], [12.192, 4.47, 4.837], [6.27, 13.91, 4.87], [2.51, 5.648, 8.871], [4.387, 2.555, 0.826], [7.946, 8.234, 10.088], [1.465, 14.24, 13.501], [4.225, 9.119, 3.842], [9.134, 3.779, 6.943], [6.771, 2.075, 5.993], [11.051, 10.555, 1.139], [2.189, 9.037, 7.742], [13.573, 0.949, 15.145], [4.995, 12.327, 2.971], [0.502, 4.458, 10.239], [1.236, 1.252, 7.53], [3.474, 7.312, 11.665], [6.823, 13.038, 8.691], [7.181, 8.782, 1.093], [3.209, 2.692, 11.928], [10.765, 7.249, 6.926], [4.736, 4.283, 13.805], [1.75, 0.502, 10.098], [1.407, 7.665, 0.379], [0.592, 5.324, 14.166], [9.773, 12.313, 4.759], [13.427, 9.196, 0.442], [12.005, 10.826, 4.445], [0.036, 12.195, 14.824], [10.27, 4.351, 1.348], [11.427, 6.028, 13.812], [9.944, 13.868, 14.388], [10.863, 0.7, 3.057], [10.903, 9.474, 8.43], [12.228, 2.051, 9.906], [8.325, 10.089, 12.151], [5.433, 5.977, 6.862], [0.101, 5.613, 6.124], [8.839, 4.383, 12.329], [2.974, 6.863, 4.781], [7.752, 11.407, 1.763], [3.934, 8.086, 14.322], [0.696, 4.056, 1.664], [9.669, 1.257, 0.439], [13.403, 13.455, 12.097], [4.132, 11.246, 14.241], [10.917, 1.941, 12.449], [3.962, 14.17, 14.691], [3.639, 4.917, 2.372], [0.926, 2.26, 4.195], [3.36, 1.13, 3.825], [6.343, 5.578, 3.246], [0.921, 8.24, 11.301], [7.58, 5.41, 0.748], [4.101, 11.231, 11.468], [13.701, 2.073, 7.04], [1.111, 12.918, 6.937], [9.958, 0.288, 7.079], [0.251, 9.443, 4.164], [13.948, 7.584, 2.64], [12.769, 14.442, 9.661], [10.102, 13.417, 8.987], [2.403, 13.826, 2.764]]}}, "run_times": ["melt and quench on a learned NEP in LAMMPS, and an anneal on PET-MAD-S 1.6, 6 runs (97 to 104 atoms): 1,280 to 1,867 s each on 4 vCPUs (AMD EPYC).", "r²SCAN+rVV10 relaxation in VASP, 6 runs (97 to 104 atoms): 1,602 to 4,271 s each on 16 vCPUs (AMD EPYC).", "a step, with no result, 4 runs: 134 to 9,501 s each on 16 vCPUs (AMD EPYC).", "r²SCAN+rVV10 elastic constants in VASP, 4 runs (97 to 104 atoms): 1,611 to 3,363 s each on 16 vCPUs (AMD EPYC).", "HSE06 levels in VASP, 4 runs (97 to 104 atoms): 189 to 295 s each on 16 vCPUs (AMD EPYC, Intel Xeon).", "r²SCAN optical spectrum in VASP, 4 runs (97 to 104 atoms): 510 to 934 s each on 16 vCPUs (AMD EPYC, Intel Xeon).", "r²SCAN+rVV10 elastic constants in VASP, with no result, 2 runs: 206 to 314 s each on 16 vCPUs (AMD EPYC, Intel Xeon)."]}